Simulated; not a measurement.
{"subject": "A step of wet etching: the Si–O bond of Si(OSiH₃)(OH)₂–OSiH₃, attacked in water by H₃O⁺ (hydrolysis), with 6 further water molecules", "context": "The cluster is a free molecule that stands for one site of SiO₂, with no lattice to hold it. The etchant is met in acid baths. Clusters and etchants are crossed systematically, so this needn't be a workable etch, and one step's rate isn't a film's etch rate.", "cluster_smiles": "O[Si:1](O)(O[SiH3])[O:2][SiH3]", "etchant_smiles": "[OH3+:3]", "numbered_atoms": "1 is the centre, 2 leaves it, and 3 or an atom like it attacks. Protons on N, O, S and halogens are free to move, so the names are of the starting forms.", "total_charge": 1, "method": {"search": "A learned potential (OrbMol-v2), with a correction for the solvent that we fitted to DFT, searched at random for the complexes, intermediates and saddles, with protons passing directly or by way of the other molecules. It kept only paths on which the named etchant breaks the named bond, though a water may bind the centre too, and which leave the cluster's other bonds whole. So an attack by another of the molecules, on another bond or on a capping group may be faster. Most of that search ran on a quicker network that we taught to copy the potential, which then refined the lowest. All structures are closed shells, so no path by way of radicals, or of the solid's own electrons and holes, was searched.", "structures_and_vibrations": "B3LYP-D4 in PySCF, in a C-PCM continuum of water with SMD's radii (but at least 2 Å for metals), then converged the lowest candidates, followed each saddle downhill to both its ends by relaxations in short steps, and gave the vibrations, by differences of its forces. Its basis is def2-SVP on H to F, and def2-TZVP on heavier atoms without the main groups' f functions, with diffuse functions on N, chalcogens and halogens. Every structure, vibration and energy here is from DFT or beyond. ", "energies": "Final energies are single points by PySCF, in the def2-TZVPD basis with density fitting, in SMD's continuum of water at 25 °C, with SMD18's radii for Br and I and at least 2 Å for each metal. Elements past Kr have def2's scalar-relativistic core potentials, and there is no other relativity, no spin–orbit coupling and no counterpoise correction. The second continuum is C-PCM, with 1.2 times the van der Waals radii (1.32 Å for H, and at least 2.4 Å for metals) and no surface tensions. The values in a vacuum are on the same structures. There most ions with two or more negative charges don't bind their last electrons, which only the basis holds in. CCSD(T) is a composite estimate of its basis limit in a vacuum, with ωB97M-V's solvation energy added: Hartree–Fock in quadruple zeta, MP2's correlation extrapolated from triple and quadruple zeta (both by PySCF), and Psi4's DLPNO-CCSD(T) less its local MP2 in triple zeta, with its normal cut-offs, but for a tight one on pairs and looser ones on triples. The bases are jun-cc-pV(n+d)Z for H, B to F and Al to Cl, cc-pwCVnZ for the d block, and aug-cc-pwCVnZ less its highest diffuse shell for the heavier p block, with core potentials from Cu on. The d block's outer cores and the heavier p block's d shells are correlated, and other cores are frozen. On 14 small reactions of ours, the local approximation was 0.014 eV (0.6% of their mean size) from canonical CCSD(T) on average, and at most 0.04 eV (3%), and bound every complex a little too weakly.", "charges_and_bond_orders": "Charges, Wiberg's bond orders (both in intrinsic atomic orbitals) and frontier levels are ωB97M-V's in SMD. Atoms are numbered by their lines in that point's own structure, and angles are in degrees.", "free_energies": "A free energy adds to each method's energy the zero-point and thermal terms of a rigid rotor and harmonic oscillator, with Grimme's free-rotor entropy for soft modes, at 1 mol/L. Each state is the lowest arrangement that was found for it, with no symmetry number or entropy of conformers, so values are for one bond. Changes of conformer and of hydrogen bonds, the moves of protons away from an intermediate's centre or within the reactants' and products' complexes, and a metal's uptake of water are all taken to be fast.", "barriers_and_rates": "The barrier is the largest rise in free energy along the path, from the separate reactants, their complex, or any intermediate that is reached before that rise's top. B3LYP-D4, with estimated thermal terms, judges which minima off the path are so reached. But where such a minimum seemed deep enough to raise the barrier, and its way in lay within about 30 kJ/mol of that top, ωB97M-V at 25 °C settles it for all methods. Every method's barrier is along the path that is lowest by ωB97M-V, which needn't be its own lowest. Rates are Eyring's, with no tunnelling or recrossing. The continuum is that of pure water at 25 °C at every temperature, which is a rough stand-in for a hot or concentrated bath, and its own entropy is counted in the energy. Bringing molecules together costs a gas's entropy here, so a barrier from the separate reactants probably grows too fast with temperature, by roughly 15 kJ/mol in 100 K, and these rates give no reliable activation energy."}, "known_errors": "These calculations missed their check against measurements, in every method. On 31 measured rates of molecules in water, ωB97M-V's barriers are 13 kJ/mol (17%) off on average, which is over a hundredfold in rate. It orders 49 of 53 clearly different pairs of molecules' rates rightly, but its differences are about as far off as the measured ones are large. Against 19 etch rates of Si, Ge and their compounds, each taken as one site's barrier, it's 27 kJ/mol (30%) off, and orders only 16 of 21 clear pairs rightly, so it doesn't predict selectivities. Its 22 activation energies are 30 kJ/mol (51%) too low on average. No molecule tested an oxidation, fluoride's attack on Si, or any bond of Si or Ge but Si–O, and nothing tested HfO₂, ZrO₂, a low-k film or any III–V compound but AlN. For Si–O bonds, ωB97M-V's barriers are 13 kJ/mol (19%) too high on average for four methylsiloxanes with H₃O⁺ and OH⁻, but 30 (30%) too low against six etch rates of silica. H₃O⁺ has to stay beside the bond, and one of its own few waters attacks, so its barrier is probably higher than in a bath. Water's own path also runs in such a bath, so a barrier above water's doesn't mean that this etchant slows the step. In our own tests, three new searches in place of the one, with an earlier and less thorough way of following them up, moved 102 barriers by 4 kJ/mol (6%) on average, 13 of them by over 10, and by at most 26. Converging and vibrating the structures again in a triple-zeta basis on every atom moved 21 smaller cases' barriers by 1.2 kJ/mol (1.4%) on average, and by at most 4. The forces leave out the grid's response. Adding it, on a finer grid, moved 34 structures' free energies by 0.3 kJ/mol on average (0.4% of a typical barrier), and by at most 3.", "separate_reactants": {"about": "The zero of every level is the cluster alone at 1 mol/L, and the etchant together with its waters at 1 mol/L, each in the continuum. The etchant's waters are arranged as in a further search, for forms with fewer hydrogen bonds, whose softer vibrations lower the free energy. ", "cluster": {"centre": "Si2", "centre's_charge": 1.96, "centre's_neighbours": [{"atoms": "Si2–O6", "group": "O(Si), which leaves", "length_ang": 1.619, "bond_order": 0.73, "charge": -1.02, "hydrogen_bonds_accepted": 0}, {"atoms": "Si2–O1", "group": "OH", "length_ang": 1.633, "bond_order": 0.76, "charge": -0.91, "hydrogen_bonds_accepted": 0, "angle_from_the_leaving_atom": 105}, {"atoms": "Si2–O3", "group": "OH", "length_ang": 1.636, "bond_order": 0.75, "charge": -0.91, "hydrogen_bonds_accepted": 0, "angle_from_the_leaving_atom": 112}, {"atoms": "Si2–O4", "group": "O(Si)", "length_ang": 1.619, "bond_order": 0.72, "charge": -1.02, "hydrogen_bonds_accepted": 0, "angle_from_the_leaving_atom": 111}], "highest_filled_eV": -11.099, "lowest_empty_eV": 0.637, "imaginary_modes_counted_as_real_per_cm": ["16i"]}, "etchant_with_its_waters": {"molecules": "H₃O⁺ + 6 H₂O", "highest_filled_eV": -11.662, "imaginary_modes_counted_as_real_per_cm": ["61i", "9i"]}}, "mechanism": "associative: the centre takes a new group, and the bond breaks afterwards", "lowest_path_found": [{"point": "the reactants' complex", "molecules": "Si₃H₈O₄ + H₃O⁺ + 6 H₂O", "free_energy_at_25_C_kJ_per_mol": {"ωB97M-V": 24.2, "PBE0-D3(BJ)": 14.8, "r²SCAN-D4": 13.1, "LC-ωPBE-D3(BJ)": 27.4, "ωB97M-V in C-PCM": 27.6}, "energy_without_thermal_terms_by_ωB97M-V_kJ_per_mol": -68.0, "centre": "Si2", "centre's_charge": 1.94, "centre's_neighbours": [{"atoms": "Si2–O6", "group": "O(Si), which leaves", "length_ang": 1.619, "bond_order": 0.73, "charge": -1.01, "hydrogen_bonds_accepted": 0}, {"atoms": "Si2–O1", "group": "OH", "length_ang": 1.636, "bond_order": 0.74, "charge": -0.9, "hydrogen_bonds_accepted": 1, "angle_from_the_leaving_atom": 111}, {"atoms": "Si2–O3", "group": "OH", "length_ang": 1.633, "bond_order": 0.75, "charge": -0.9, "hydrogen_bonds_accepted": 1, "angle_from_the_leaving_atom": 105}, {"atoms": "Si2–O4", "group": "O(Si)", "length_ang": 1.618, "bond_order": 0.74, "charge": -1.01, "hydrogen_bonds_accepted": 0, "angle_from_the_leaving_atom": 111}]}, {"point": "saddle 1", "what": "Between the two ends of its descents, Si2–O8 forms.", "unstable_mode_per_cm": "125i", "that_mode_mostly_changes": ["Si2–O8"], "free_energy_at_25_C_kJ_per_mol": {"ωB97M-V": 72.9, "PBE0-D3(BJ)": 74.8, "r²SCAN-D4": 71.2, "LC-ωPBE-D3(BJ)": 76.4, "ωB97M-V in C-PCM": 83.6}, "energy_without_thermal_terms_by_ωB97M-V_kJ_per_mol": -14.5, "note": "By ωB97M-V, with the thermal terms, it lies under a neighbouring minimum, and so is no barrier from that side.", "centre": "Si2", "centre's_charge": 1.9, "centre's_neighbours": [{"atoms": "Si2–O6", "group": "O(Si), which leaves", "length_ang": 1.676, "bond_order": 0.64, "charge": -1.01, "hydrogen_bonds_accepted": 1}, {"atoms": "Si2–O1", "group": "OH", "length_ang": 1.676, "bond_order": 0.66, "charge": -0.83, "hydrogen_bonds_accepted": 2, "angle_from_the_leaving_atom": 98}, {"atoms": "Si2–O3", "group": "OH", "length_ang": 1.637, "bond_order": 0.77, "charge": -0.89, "hydrogen_bonds_accepted": 0, "angle_from_the_leaving_atom": 99}, {"atoms": "Si2–O4", "group": "O(Si)", "length_ang": 1.623, "bond_order": 0.72, "charge": -1.01, "hydrogen_bonds_accepted": 0, "angle_from_the_leaving_atom": 102}, {"atoms": "Si2–O8", "group": "OH₂", "length_ang": 2.31, "bond_order": 0.21, "charge": -0.75, "hydrogen_bonds_accepted": 0, "angle_from_the_leaving_atom": 179}], "other_imaginary_modes_counted_as_real_per_cm": ["6i"]}, {"point": "intermediate 1", "what": "an adduct", "molecules": "Si₃H₁₀O₅ + H₃O⁺ + 5 H₂O", "free_energy_at_25_C_kJ_per_mol": {"ωB97M-V": 74.9, "PBE0-D3(BJ)": 74.4, "r²SCAN-D4": 69.3, "LC-ωPBE-D3(BJ)": 75.7, "ωB97M-V in C-PCM": 88.4}, "energy_without_thermal_terms_by_ωB97M-V_kJ_per_mol": -24.2, "centre": "Si2", "centre's_charge": 1.87, "centre's_neighbours": [{"atoms": "Si2–O6", "group": "O(Si), which leaves", "length_ang": 1.728, "bond_order": 0.57, "charge": -1.01, "hydrogen_bonds_accepted": 1}, {"atoms": "Si2–O1", "group": "OH", "length_ang": 1.698, "bond_order": 0.64, "charge": -0.83, "hydrogen_bonds_accepted": 2, "angle_from_the_leaving_atom": 93}, {"atoms": "Si2–O3", "group": "OH", "length_ang": 1.656, "bond_order": 0.74, "charge": -0.89, "hydrogen_bonds_accepted": 0, "angle_from_the_leaving_atom": 93}, {"atoms": "Si2–O4", "group": "O(Si)", "length_ang": 1.65, "bond_order": 0.69, "charge": -1.02, "hydrogen_bonds_accepted": 0, "angle_from_the_leaving_atom": 96}, {"atoms": "Si2–O8", "group": "OH₂", "length_ang": 1.933, "bond_order": 0.39, "charge": -0.71, "hydrogen_bonds_accepted": 0, "angle_from_the_leaving_atom": 179}]}, {"point": "saddle 2", "what": "Between the two ends of its descents, H37 moves from O14 to O6.", "unstable_mode_per_cm": "562i", "that_mode_mostly_changes": ["O6–H37", "O14–H37"], "free_energy_at_25_C_kJ_per_mol": {"ωB97M-V": 83.2, "PBE0-D3(BJ)": 83.3, "r²SCAN-D4": 75.9, "LC-ωPBE-D3(BJ)": 85.2, "ωB97M-V in C-PCM": 92.3}, "energy_without_thermal_terms_by_ωB97M-V_kJ_per_mol": -10.2, "centre": "Si2", "centre's_charge": 1.87, "centre's_neighbours": [{"atoms": "Si2–O6", "group": "O(Si), which leaves", "length_ang": 1.811, "bond_order": 0.47, "charge": -0.9, "hydrogen_bonds_accepted": 1}, {"atoms": "Si2–O1", "group": "OH", "length_ang": 1.657, "bond_order": 0.73, "charge": -0.89, "hydrogen_bonds_accepted": 1, "angle_from_the_leaving_atom": 91}, {"atoms": "Si2–O3", "group": "OH", "length_ang": 1.656, "bond_order": 0.73, "charge": -0.89, "hydrogen_bonds_accepted": 0, "angle_from_the_leaving_atom": 88}, {"atoms": "Si2–O4", "group": "O(Si)", "length_ang": 1.639, "bond_order": 0.69, "charge": -1.02, "hydrogen_bonds_accepted": 0, "angle_from_the_leaving_atom": 94}, {"atoms": "Si2–O13", "group": "OH₂", "length_ang": 1.906, "bond_order": 0.41, "charge": -0.71, "hydrogen_bonds_accepted": 0, "angle_from_the_leaving_atom": 176}], "other_changing_bonds": [{"atoms": "O6–H37", "length_ang": 1.218, "bond_order": 0.4}, {"atoms": "O14–H37", "length_ang": 1.201, "bond_order": 0.43}]}, {"point": "intermediate 2", "what": "an adduct", "molecules": "Si₃H₁₁O₅⁺ + 6 H₂O", "free_energy_at_25_C_kJ_per_mol": {"ωB97M-V": 81.8, "PBE0-D3(BJ)": 83.7, "r²SCAN-D4": 77.9, "LC-ωPBE-D3(BJ)": 85.4, "ωB97M-V in C-PCM": 85.1}, "energy_without_thermal_terms_by_ωB97M-V_kJ_per_mol": -16.7, "centre": "Si2", "centre's_charge": 1.88, "centre's_neighbours": [{"atoms": "Si2–O6", "group": "OH(Si), which leaves", "length_ang": 1.868, "bond_order": 0.41, "charge": -0.84, "hydrogen_bonds_accepted": 0}, {"atoms": "Si2–O1", "group": "OH", "length_ang": 1.651, "bond_order": 0.74, "charge": -0.89, "hydrogen_bonds_accepted": 1, "angle_from_the_leaving_atom": 89}, {"atoms": "Si2–O3", "group": "OH", "length_ang": 1.65, "bond_order": 0.73, "charge": -0.89, "hydrogen_bonds_accepted": 0, "angle_from_the_leaving_atom": 85}, {"atoms": "Si2–O4", "group": "O(Si)", "length_ang": 1.631, "bond_order": 0.7, "charge": -1.02, "hydrogen_bonds_accepted": 0, "angle_from_the_leaving_atom": 92}, {"atoms": "Si2–O13", "group": "OH₂", "length_ang": 1.866, "bond_order": 0.44, "charge": -0.71, "hydrogen_bonds_accepted": 0, "angle_from_the_leaving_atom": 175}]}, {"point": "saddle 3", "what": "Between the two ends of its descents, Si2–O6 breaks and H26 moves from O13 to O9.", "unstable_mode_per_cm": "523i", "that_mode_mostly_changes": ["O13–H26", "O9–H26"], "free_energy_at_25_C_kJ_per_mol": {"ωB97M-V": 80.4, "PBE0-D3(BJ)": 79.5, "r²SCAN-D4": 72.8, "LC-ωPBE-D3(BJ)": 81.3, "ωB97M-V in C-PCM": 85.4}, "energy_without_thermal_terms_by_ωB97M-V_kJ_per_mol": -2.6, "note": "By ωB97M-V, with the thermal terms, it lies under a neighbouring minimum, and so is no barrier from that side.", "centre": "Si2", "centre's_charge": 1.88, "centre's_neighbours": [{"atoms": "Si2–O6", "group": "OH(Si), which leaves", "length_ang": 1.992, "bond_order": 0.34, "charge": -0.84, "hydrogen_bonds_accepted": 0}, {"atoms": "Si2–O1", "group": "OH", "length_ang": 1.654, "bond_order": 0.75, "charge": -0.9, "hydrogen_bonds_accepted": 0, "angle_from_the_leaving_atom": 87}, {"atoms": "Si2–O3", "group": "OH", "length_ang": 1.656, "bond_order": 0.72, "charge": -0.89, "hydrogen_bonds_accepted": 1, "angle_from_the_leaving_atom": 86}, {"atoms": "Si2–O4", "group": "O(Si)", "length_ang": 1.648, "bond_order": 0.68, "charge": -1.01, "hydrogen_bonds_accepted": 0, "angle_from_the_leaving_atom": 84}, {"atoms": "Si2–O13", "group": "OH", "length_ang": 1.755, "bond_order": 0.54, "charge": -0.8, "hydrogen_bonds_accepted": 1, "angle_from_the_leaving_atom": 180}], "other_changing_bonds": [{"atoms": "O9–H26", "length_ang": 1.185, "bond_order": 0.44}, {"atoms": "O13–H26", "length_ang": 1.232, "bond_order": 0.4}]}, {"point": "the products' complex", "molecules": "Si₂H₆O₄ + SiH₄O + H₃O⁺ + 5 H₂O", "energy_without_thermal_terms_by_ωB97M-V_kJ_per_mol": -47.9, "centre": "Si2", "centre's_charge": 1.94, "centre's_neighbours": [{"atoms": "Si2–O6", "group": "OH(Si), which leaves", "length_ang": 3.624, "bond_order": 0, "charge": -0.89, "hydrogen_bonds_accepted": 1}, {"atoms": "Si2–O1", "group": "OH", "length_ang": 1.638, "bond_order": 0.74, "charge": -0.91, "hydrogen_bonds_accepted": 1}, {"atoms": "Si2–O3", "group": "OH", "length_ang": 1.623, "bond_order": 0.79, "charge": -0.92, "hydrogen_bonds_accepted": 0}, {"atoms": "Si2–O4", "group": "O(Si)", "length_ang": 1.616, "bond_order": 0.73, "charge": -1.02, "hydrogen_bonds_accepted": 0}, {"atoms": "Si2–O10", "group": "OH", "length_ang": 1.649, "bond_order": 0.71, "charge": -0.89, "hydrogen_bonds_accepted": 1}]}], "barrier": {"range_over_the_methods_kJ_per_mol": 14.4, "that_range_as_percent_of_ωB97M-V's_barrier": 17, "by_ωB97M-V_it_runs": "from the separate reactants to saddle 2", "its_parts_by_ωB97M-V_kJ_per_mol": {"energy_in_a_vacuum": -30.4, "the_continuum": 20.2, "zero_point_energy": 17.6, "thermal_enthalpy": -10.6, "minus_T_times_entropy": 86.3}, "the_same_rise_by_the_structures'_B3LYP-D4_kJ_per_mol": 90.3}, "rates": [{"celsius": 25, "barrier_by_ωB97M-V_kJ_per_mol": 83.2, "log10_of_the_rate_per_second_with_1_mol_per_L_of_etchant": {"ωB97M-V": -1.8, "PBE0-D3(BJ)": -1.9, "r²SCAN-D4": -0.8, "LC-ωPBE-D3(BJ)": -2.2, "ωB97M-V in C-PCM": -3.4}, "log10_of_the_dilute_rate_constant_from_the_separate_reactants_by_ωB97M-V_L_per_mol_s": -1.8}, {"celsius": 80, "barrier_by_ωB97M-V_kJ_per_mol": 97.9, "log10_of_the_rate_per_second_with_1_mol_per_L_of_etchant": {"ωB97M-V": -1.6, "PBE0-D3(BJ)": -1.6, "r²SCAN-D4": -0.8, "LC-ωPBE-D3(BJ)": -1.9, "ωB97M-V in C-PCM": -3.0}}, {"celsius": 160, "barrier_by_ωB97M-V_kJ_per_mol": 119.1, "log10_of_the_rate_per_second_with_1_mol_per_L_of_etchant": {"ωB97M-V": -1.4, "PBE0-D3(BJ)": -1.4, "r²SCAN-D4": -0.7, "LC-ωPBE-D3(BJ)": -1.7, "ωB97M-V in C-PCM": -2.5}}], "another_path": {"mechanism": "associative: the centre takes a new group, and the bond breaks afterwards", "points": ["the reactants' complex", "saddle 1", "intermediate 1", "saddle 2", "intermediate 2", {"point": "saddle 4", "what": "Between the two ends of its descents, H35 moves from O13 to O9.", "unstable_mode_per_cm": "548i", "that_mode_mostly_changes": ["O13–H35", "O9–H35"], "free_energy_at_25_C_kJ_per_mol": {"ωB97M-V": 82.2, "PBE0-D3(BJ)": 82.8, "r²SCAN-D4": 75.2, "LC-ωPBE-D3(BJ)": 84.5, "ωB97M-V in C-PCM": 83.0}, "energy_without_thermal_terms_by_ωB97M-V_kJ_per_mol": -2.6, "note": "By ωB97M-V, with the thermal terms, it lies under a neighbouring minimum, and so is no barrier from that side.", "centre": "Si2", "centre's_charge": 1.87, "centre's_neighbours": [{"atoms": "Si2–O6", "group": "OH(Si), which leaves", "length_ang": 1.935, "bond_order": 0.36, "charge": -0.84, "hydrogen_bonds_accepted": 0}, {"atoms": "Si2–O1", "group": "OH", "length_ang": 1.663, "bond_order": 0.71, "charge": -0.89, "hydrogen_bonds_accepted": 1, "angle_from_the_leaving_atom": 87}, {"atoms": "Si2–O3", "group": "OH", "length_ang": 1.651, "bond_order": 0.74, "charge": -0.9, "hydrogen_bonds_accepted": 0, "angle_from_the_leaving_atom": 84}, {"atoms": "Si2–O4", "group": "O(Si)", "length_ang": 1.647, "bond_order": 0.69, "charge": -1.02, "hydrogen_bonds_accepted": 0, "angle_from_the_leaving_atom": 86}, {"atoms": "Si2–O13", "group": "OH", "length_ang": 1.785, "bond_order": 0.52, "charge": -0.79, "hydrogen_bonds_accepted": 1, "angle_from_the_leaving_atom": 178}], "other_changing_bonds": [{"atoms": "O9–H35", "length_ang": 1.189, "bond_order": 0.44}, {"atoms": "O13–H35", "length_ang": 1.225, "bond_order": 0.4}]}, {"point": "intermediate 3", "what": "an adduct", "molecules": "Si₃H₁₀O₅ + H₃O⁺ + 5 H₂O", "free_energy_at_25_C_kJ_per_mol": {"ωB97M-V": 86.2, "PBE0-D3(BJ)": 81.8, "r²SCAN-D4": 76.1, "LC-ωPBE-D3(BJ)": 87.5, "ωB97M-V in C-PCM": 87.7}, "energy_without_thermal_terms_by_ωB97M-V_kJ_per_mol": -15.5, "centre": "Si2", "centre's_charge": 1.88, "centre's_neighbours": [{"atoms": "Si2–O6", "group": "OH(Si), which leaves", "length_ang": 1.919, "bond_order": 0.38, "charge": -0.84, "hydrogen_bonds_accepted": 0}, {"atoms": "Si2–O1", "group": "OH", "length_ang": 1.675, "bond_order": 0.69, "charge": -0.87, "hydrogen_bonds_accepted": 1, "angle_from_the_leaving_atom": 86}, {"atoms": "Si2–O3", "group": "OH", "length_ang": 1.675, "bond_order": 0.7, "charge": -0.86, "hydrogen_bonds_accepted": 1, "angle_from_the_leaving_atom": 85}, {"atoms": "Si2–O4", "group": "O(Si)", "length_ang": 1.656, "bond_order": 0.67, "charge": -1.01, "hydrogen_bonds_accepted": 0, "angle_from_the_leaving_atom": 84}, {"atoms": "Si2–O13", "group": "OH", "length_ang": 1.737, "bond_order": 0.6, "charge": -0.89, "hydrogen_bonds_accepted": 1, "angle_from_the_leaving_atom": 177}]}, {"point": "saddle 5", "what": "Between the two ends of its descents, Si2–O6 breaks.", "unstable_mode_per_cm": "141i", "that_mode_mostly_changes": ["Si2–O6"], "free_energy_at_25_C_kJ_per_mol": {"ωB97M-V": 83.0, "PBE0-D3(BJ)": 82.4, "r²SCAN-D4": 77.4, "LC-ωPBE-D3(BJ)": 87.6, "ωB97M-V in C-PCM": 83.2}, "energy_without_thermal_terms_by_ωB97M-V_kJ_per_mol": -11.1, "note": "By ωB97M-V, with the thermal terms, it lies under a neighbouring minimum, and so is no barrier from that side.", "centre": "Si2", "centre's_charge": 1.9, "centre's_neighbours": [{"atoms": "Si2–O6", "group": "OH(Si), which leaves", "length_ang": 2.26, "bond_order": 0.21, "charge": -0.86, "hydrogen_bonds_accepted": 0}, {"atoms": "Si2–O1", "group": "OH", "length_ang": 1.655, "bond_order": 0.71, "charge": -0.87, "hydrogen_bonds_accepted": 1, "angle_from_the_leaving_atom": 80}, {"atoms": "Si2–O3", "group": "OH", "length_ang": 1.656, "bond_order": 0.72, "charge": -0.86, "hydrogen_bonds_accepted": 1, "angle_from_the_leaving_atom": 80}, {"atoms": "Si2–O4", "group": "O(Si)", "length_ang": 1.63, "bond_order": 0.71, "charge": -1.0, "hydrogen_bonds_accepted": 0, "angle_from_the_leaving_atom": 80}, {"atoms": "Si2–O13", "group": "OH", "length_ang": 1.692, "bond_order": 0.66, "charge": -0.89, "hydrogen_bonds_accepted": 1, "angle_from_the_leaving_atom": 176}]}, "the products' complex"], "barrier_at_25_C_kJ_per_mol": {"ωB97M-V": 86.2, "PBE0-D3(BJ)": 83.7, "r²SCAN-D4": 77.9, "LC-ωPBE-D3(BJ)": 87.6, "ωB97M-V in C-PCM": 92.3}}, "net_reaction": {"about": "That bond's reaction with the neutral reagent, between separate molecules in the continuum with no explicit water, each at 1 mol/L but for water, which is pure. Against eight measured equilibria, ωB97M-V's net reactions are 28 kJ/mol (109%) too favourable for the four in which HF replaces a borate's OH, and 6 (47%) off on average for the rest.", "smiles": "O + O[Si](O)(O[SiH3])O[SiH3] >> O[SiH3] + O[Si](O)(O)O[SiH3]", "free_energy_at_25_C_kJ_per_mol": {"ωB97M-V": 6.2, "PBE0-D3(BJ)": 7.0, "r²SCAN-D4": 5.2, "LC-ωPBE-D3(BJ)": 8.9, "CCSD(T)": 8.4, "ωB97M-V in C-PCM": 6.6}, "energy_without_thermal_terms_by_ωB97M-V_kJ_per_mol": 19.2}, "other_saddles_or_held_points": {"about": "These are the structures' own B3LYP-D4 energies, with no thermal terms, above the reactants' complex. None is on the paths above.", "list": [{"between": ["intermediate 3", "an adduct"], "is_a_saddle": true, "energy_kJ_per_mol": 75.2, "changing_bonds_ang": ["O–H 1.22", "O–H 1.20"]}, {"between": ["the reactants' complex", "an adduct"], "is_a_saddle": true, "energy_kJ_per_mol": 81.3, "changing_bonds_ang": ["O–H 1.13", "O–H 1.05", "O–H 1.30", "O–H 1.48"]}, {"between": ["the reactants' complex", "intermediate 2"], "is_a_saddle": true, "energy_kJ_per_mol": 83.5, "changing_bonds_ang": ["Si–O 1.95", "O–H 1.16", "O–H 1.26"]}, {"between": ["intermediate 1", "an adduct"], "is_a_saddle": true, "energy_kJ_per_mol": 86.9, "changing_bonds_ang": ["O–H 1.04", "O–H 1.15", "O–H 1.28", "O–H 1.49"]}, {"between": ["intermediate 3", "intermediate 1"], "is_a_saddle": true, "energy_kJ_per_mol": 90.1, "changing_bonds_ang": ["O–H 1.22", "O–H 1.06", "O–H 1.20", "O–H 1.45"]}]}, "starts_in_the_search": 9045, "series": ["Si–OSiH₃, with OH or OSiH₃ on the centre, in which what changes is the number of OSiH₃ groups on the centre", "Si(OSiH₃)–OSiH₃, with OH or F on the centre, in which what changes is the number of F groups on the centre", "Si(OSiH₃)(OH)₂–OSiH₃ with each etchant"], "structures_ang": {"the separate cluster": ["O -2.441 0.734 0.450", "Si -0.810 0.674 0.385", "O -0.113 2.071 0.872", "O -0.294 0.429 -1.129", "Si 0.935 0.482 -2.228", "O -0.396 -0.566 1.340", "Si 0.429 -1.984 1.510", "H -2.897 1.464 0.005", "H -0.295 2.407 1.763", "H 0.892 1.777 -2.947", "H 2.237 0.339 -1.533", "H 0.745 -0.633 -3.183", "H 1.373 -1.848 2.644", "H 1.174 -2.278 0.263", "H -0.540 -3.069 1.789"], "the reactants' complex": ["O -0.713 0.217 1.058", "Si -1.196 -1.007 0.085", "O -0.704 -0.815 -1.460", "O -0.570 -2.359 0.714", "Si 0.054 -3.202 1.985", "O -2.812 -1.084 0.010", "Si -4.281 -0.755 0.679", "O 1.898 0.461 1.822", "O 1.774 2.718 0.234", "O 3.270 -1.351 0.316", "O 1.700 1.782 -2.106", "O 1.951 -0.789 -1.914", "O -1.008 2.719 0.151", "O -0.892 1.760 -2.436", "H -0.889 1.156 0.774", "H 0.270 -0.882 -1.648", "H 1.442 -3.603 1.653", "H -0.775 -4.408 2.208", "H 0.056 -2.356 3.202", "H -4.199 0.484 1.489", "H -5.256 -0.575 -0.421", "H -4.696 -1.887 1.540", "H -1.344 1.936 -3.276", "H 2.014 0.525 2.783", "H 0.934 0.307 1.671", "H 1.939 1.968 0.855", "H 3.114 -2.248 0.648", "H 2.476 -1.065 -1.104", "H 2.805 -0.751 0.951", "H 1.789 2.167 -1.130", "H 0.716 1.855 -2.338", "H 2.324 -1.267 -2.670", "H 1.884 0.781 -2.055", "H -1.730 3.296 0.444", "H 0.813 2.905 0.336", "H -1.142 2.565 -0.812", "H -1.015 0.802 -2.237"], "saddle 1": ["O -0.925 -0.748 0.217", "Si -0.522 0.511 -0.812", "O -1.711 1.521 -1.307", "O 0.976 1.088 -0.573", "Si 2.485 1.311 -1.182", "O -0.340 -0.374 -2.224", "Si -0.828 -0.209 -3.795", "O -0.825 1.715 1.136", "O 1.450 1.287 2.780", "O -3.468 -1.033 1.452", "O -2.997 1.332 2.737", "O 2.606 -2.190 0.697", "O 0.836 -1.164 2.144", "O 1.544 -2.427 -1.770", "H -0.935 -1.608 -0.238", "H -1.968 2.221 -0.689", "H 2.768 2.765 -1.230", "H 2.587 0.739 -2.546", "H 3.460 0.645 -0.286", "H -2.298 -0.370 -3.904", "H -0.437 1.120 -4.324", "H -0.152 -1.274 -4.570", "H 0.858 -1.757 -1.977", "H -0.040 1.652 1.718", "H -1.613 1.574 1.720", "H 1.429 1.519 3.722", "H 2.308 1.601 2.451", "H -4.145 -0.999 0.759", "H -2.615 -0.948 0.976", "H -3.323 0.496 2.321", "H -3.693 1.987 2.576", "H 3.374 -1.602 0.611", "H 1.613 -1.585 1.563", "H 0.085 -1.007 1.494", "H 1.135 -0.244 2.445", "H 1.100 -3.283 -1.872", "H 2.221 -2.263 -0.221"], "intermediate 1": ["O -0.850 -0.736 0.249", "Si -0.442 0.669 -0.612", "O -1.645 1.605 -1.260", "O 1.114 1.195 -0.458", "Si 2.462 1.296 -1.397", "O -0.187 -0.194 -2.087", "Si -0.798 -0.042 -3.608", "O -0.722 1.606 1.055", "O 1.271 1.187 2.887", "O -3.267 -1.133 1.630", "O -2.989 1.465 2.343", "O 2.610 -2.230 0.708", "O 0.814 -1.303 2.187", "O 1.428 -2.440 -1.705", "H -0.840 -1.528 -0.314", "H -2.007 2.314 -0.710", "H 2.139 1.858 -2.731", "H 3.097 -0.031 -1.566", "H 3.409 2.200 -0.702", "H -2.254 -0.327 -3.642", "H -0.558 1.312 -4.163", "H -0.098 -1.039 -4.455", "H 0.858 -1.658 -1.887", "H 0.001 1.520 1.724", "H -1.606 1.553 1.546", "H 1.107 1.449 3.808", "H 2.141 1.554 2.659", "H -3.961 -1.345 0.987", "H -2.445 -1.046 1.099", "H -3.267 0.539 2.124", "H -3.666 2.041 1.956", "H 3.356 -1.619 0.601", "H 1.615 -1.677 1.608", "H 0.085 -1.116 1.511", "H 1.076 -0.397 2.543", "H 0.829 -3.202 -1.735", "H 2.189 -2.300 -0.195"], "saddle 2": ["O -0.446 0.910 0.674", "Si -0.774 -0.605 0.090", "O -2.286 -1.273 0.188", "O 0.475 -1.371 -0.645", "Si 1.458 -2.677 -0.732", "O -0.419 -1.335 1.709", "Si -1.385 -2.411 2.565", "O 2.192 1.286 1.284", "O 0.668 1.535 -2.626", "O 3.052 1.010 -1.359", "O -3.210 1.898 -1.702", "O -0.854 3.128 -0.881", "O -1.235 0.078 -1.629", "O 1.724 -0.843 2.719", "H -0.607 1.699 0.100", "H -2.854 -1.251 -0.594", "H 0.987 -3.584 -1.807", "H 1.478 -3.416 0.555", "H 2.827 -2.205 -1.051", "H -2.637 -1.768 3.014", "H -1.663 -3.623 1.768", "H -0.565 -2.774 3.745", "H 2.353 -1.566 2.555", "H 2.401 2.119 1.735", "H 1.222 1.309 1.091", "H 0.334 2.311 -2.131", "H 1.535 1.317 -2.199", "H 2.833 1.090 -0.402", "H 3.356 0.097 -1.471", "H -3.651 2.046 -2.554", "H -3.927 1.787 -1.056", "H -0.872 3.998 -0.455", "H -1.770 2.951 -1.187", "H -2.015 0.697 -1.678", "H -0.464 0.561 -2.086", "H 2.074 -0.025 2.245", "H 0.666 -1.099 2.208"], "intermediate 2": ["O 0.006 1.163 0.656", "Si -1.078 0.054 0.090", "O -2.705 0.328 0.137", "O -0.438 -1.358 -0.418", "Si -0.396 -2.996 -0.416", "O -1.298 -0.591 1.829", "Si -2.757 -0.776 2.680", "O 2.402 -0.009 1.377", "O 1.425 0.627 -2.618", "O 1.138 2.921 -1.110", "O 3.024 -0.951 -1.147", "O -1.473 3.242 -1.890", "O -1.011 0.686 -1.664", "O 0.763 -1.421 2.994", "H 0.379 1.832 0.029", "H -3.158 0.589 -0.678", "H -1.235 -3.515 -1.522", "H -0.896 -3.530 0.874", "H 1.010 -3.419 -0.620", "H -3.372 0.541 2.927", "H -3.660 -1.685 1.950", "H -2.334 -1.394 3.957", "H -0.432 -0.947 2.314", "H 3.040 0.602 1.776", "H 1.604 0.532 1.164", "H 1.601 0.508 -3.564", "H 1.921 3.426 -0.844", "H -0.532 3.441 -1.683", "H 1.446 2.238 -1.749", "H 2.025 -0.005 -2.131", "H 2.771 -1.887 -1.162", "H 2.851 -0.655 -0.221", "H -1.620 3.571 -2.790", "H -1.282 1.652 -1.811", "H -0.110 0.580 -2.106", "H 0.868 -2.381 2.902", "H 1.511 -1.011 2.488"], "saddle 3": ["O 0.504 0.984 1.402", "Si -0.489 0.106 0.413", "O 0.152 -0.996 -0.645", "O -2.101 0.037 0.748", "Si -3.559 0.376 0.058", "O -0.372 -1.355 1.762", "Si -1.701 -2.101 2.483", "O 0.369 -0.620 -3.395", "O 1.221 1.701 -2.331", "O -1.436 3.772 0.111", "O 2.824 -1.446 -0.236", "O 3.439 1.115 -1.049", "O -0.598 1.394 -0.773", "O 1.984 -2.230 2.239", "H 0.724 0.591 2.258", "H 0.143 -0.795 -1.608", "H -4.595 -0.291 0.877", "H -3.604 -0.142 -1.331", "H -3.799 1.840 0.047", "H -2.436 -1.144 3.333", "H -2.581 -2.694 1.456", "H -1.117 -3.173 3.323", "H 0.566 -1.720 1.976", "H 0.929 -1.287 -3.823", "H -0.431 -0.566 -3.942", "H 0.341 1.593 -1.546", "H 2.087 1.513 -1.842", "H -2.386 3.730 0.308", "H -1.020 4.003 0.957", "H 3.194 -2.141 -0.803", "H 1.865 -1.388 -0.471", "H 3.300 0.194 -0.717", "H 3.556 1.659 -0.254", "H -0.912 2.277 -0.432", "H 1.063 0.916 -2.915", "H 2.463 -1.981 1.410", "H 2.413 -1.731 2.952"], "the products' complex": ["O 0.276 1.297 -1.345", "Si 0.286 -0.275 -1.802", "O 1.763 -0.942 -1.893", "O -0.353 -0.322 -3.287", "Si -1.186 0.372 -4.526", "O 0.877 1.631 1.223", "Si 2.355 1.584 1.973", "O 3.001 -2.064 0.308", "O -2.313 2.376 -1.181", "O -0.598 -1.170 -0.736", "O 0.041 -1.449 3.312", "O -2.734 0.108 0.219", "O 0.563 -2.569 1.117", "O -1.311 0.716 2.437", "H 0.542 1.483 -0.403", "H 2.225 -1.286 -1.095", "H -0.569 -0.062 -5.800", "H -1.125 1.848 -4.412", "H -2.598 -0.075 -4.474", "H 3.313 2.204 1.031", "H 2.768 0.187 2.260", "H 2.320 2.342 3.248", "H 1.540 -2.434 0.905", "H 3.577 -2.818 0.096", "H 3.525 -1.488 0.889", "H -2.713 2.483 -2.057", "H -1.378 2.125 -1.352", "H -1.443 -0.767 -0.387", "H 0.062 1.327 1.713", "H -0.520 -0.662 3.082", "H -0.504 -2.009 3.886", "H -3.623 -0.278 0.190", "H -2.760 0.942 -0.322", "H 0.353 -2.122 2.040", "H 0.061 -2.049 0.402", "H -1.780 1.315 3.037", "H -1.941 0.499 1.703"], "saddle 4": ["O -0.471 0.876 0.786", "Si -0.630 -0.625 0.090", "O -2.092 -1.390 0.044", "O 0.792 -1.415 -0.171", "Si 1.612 -2.083 -1.430", "O -0.553 -1.337 1.887", "Si -1.835 -1.968 2.783", "O 2.108 1.303 1.598", "O 0.645 1.836 -2.267", "O 2.950 1.647 -1.011", "O -3.290 -0.550 -2.333", "O -0.827 3.311 -0.570", "O -0.721 -0.034 -1.592", "O 1.724 -1.021 2.997", "H -0.648 1.669 0.235", "H -2.658 -1.231 -0.738", "H 2.709 -2.897 -0.855", "H 2.192 -1.040 -2.309", "H 0.720 -2.956 -2.232", "H -2.258 -3.274 2.241", "H -1.281 -2.148 4.145", "H -2.953 -1.005 2.814", "H 0.368 -1.248 2.344", "H 2.222 2.101 2.137", "H 1.144 1.261 1.379", "H 0.188 2.562 -1.769", "H 1.547 1.736 -1.821", "H 2.731 1.503 -0.057", "H 3.467 0.870 -1.276", "H -4.013 0.098 -2.325", "H -3.480 -1.142 -3.077", "H -0.474 4.066 -0.074", "H -1.712 3.584 -0.860", "H -1.600 -0.053 -2.035", "H -0.016 0.892 -1.974", "H 2.356 -1.709 2.735", "H 2.039 -0.190 2.561"], "intermediate 3": ["O -0.959 1.294 0.682", "Si -1.247 -0.093 -0.212", "O 0.019 -0.943 -0.903", "O -2.707 -0.860 -0.060", "Si -4.271 -0.707 -0.555", "O -0.800 -1.046 1.393", "Si -1.853 -2.076 2.220", "O 1.554 1.828 1.525", "O 0.454 2.363 -2.452", "O 2.458 2.098 -0.890", "O 2.403 -1.918 -0.073", "O 3.717 -0.032 -1.511", "O -1.626 0.836 -1.630", "O 1.553 -0.826 2.288", "H -1.161 2.105 0.189", "H 0.207 -0.677 -1.815", "H -4.811 0.616 -0.159", "H -5.045 -1.782 0.105", "H -4.366 -0.856 -2.028", "H -1.054 -2.538 3.379", "H -3.040 -1.341 2.697", "H -2.226 -3.233 1.383", "H 0.167 -0.945 1.777", "H 1.629 2.597 2.111", "H 0.588 1.705 1.338", "H 0.160 3.286 -2.498", "H 1.635 2.196 -1.504", "H 2.136 2.020 0.072", "H 2.968 1.234 -1.136", "H 2.527 -2.866 -0.237", "H 1.488 -1.698 -0.383", "H 3.332 -0.786 -0.991", "H 4.651 0.017 -1.256", "H -1.921 0.341 -2.408", "H -0.344 1.838 -2.173", "H 2.045 -1.283 1.566", "H 1.739 0.131 2.153"], "saddle 5": ["O -0.731 1.854 0.454", "Si -1.263 0.502 -0.338", "O -0.149 -0.661 -0.722", "O -2.743 -0.073 0.029", "Si -4.363 0.109 -0.227", "O -0.868 -0.362 1.713", "Si -1.955 -1.382 2.465", "O 1.965 1.829 1.089", "O 0.944 1.991 -2.917", "O 2.829 1.384 -1.253", "O 1.802 -2.232 0.337", "O 3.556 -1.079 -1.393", "O -1.493 1.238 -1.844", "O 1.703 -0.545 2.440", "H -0.822 2.666 -0.069", "H 0.157 -0.611 -1.642", "H -4.841 1.339 0.447", "H -5.037 -1.077 0.345", "H -4.638 0.198 -1.681", "H -2.310 -2.521 1.591", "H -1.288 -1.891 3.688", "H -3.171 -0.630 2.841", "H 0.076 -0.387 2.034", "H 0.996 1.926 0.944", "H 2.031 1.014 1.641", "H 1.049 1.534 -3.766", "H 2.070 1.586 -1.907", "H 2.486 1.550 -0.283", "H 3.093 0.396 -1.339", "H 1.602 -3.180 0.358", "H 0.988 -1.781 0.006", "H 3.447 -1.459 -2.279", "H 2.957 -1.603 -0.803", "H -1.970 0.741 -2.525", "H 0.041 1.745 -2.597", "H 1.941 -0.831 3.334", "H 1.907 -1.296 1.829"]}, "run_times": ["search by a learned potential (OrbMol-v2) plus a model of solvation (37 atoms): 804 s on 32 vCPUs (AMD EPYC).", "convergence of saddles, with the descents to their ends, by B3LYP-D4 in C-PCM water, in PySCF, 13 runs (37 atoms): 383 to 1,661 s each on 16 vCPUs (AMD EPYC, Intel Xeon).", "relaxation of the lowest candidates by B3LYP-D4 in C-PCM water, in PySCF, 5 runs (37 atoms): 552 to 1,348 s each on 16 vCPUs (AMD EPYC, Intel Xeon).", "vibrations by B3LYP-D4 in C-PCM water, in PySCF, 10 runs (37 atoms): 1,147 to 2,099 s each on 32 vCPUs (AMD EPYC, Intel Xeon).", "search by a learned potential (OrbMol-v2) plus a model of solvation, 3 runs (12 to 22 atoms): 74 to 898 s each on 16 vCPUs (AMD EPYC).", "relaxation of the lowest candidates by B3LYP-D4 in C-PCM water, in PySCF, 5 runs (3 to 22 atoms): 17 to 315 s each on 4 vCPUs (AMD EPYC, Intel Xeon).", "vibrations by B3LYP-D4 in C-PCM water, in PySCF, 2 runs (15 to 22 atoms): 145 to 265 s each on 16 vCPUs (AMD EPYC).", "search by a learned potential (OrbMol-v2) plus a model of solvation, 2 runs (3 to 6 atoms): 10 to 18 s each on 4 vCPUs (AMD EPYC).", "vibrations by B3LYP-D4 in C-PCM water, in PySCF, 3 runs (3 to 12 atoms): 7 to 177 s each on 4 vCPUs (AMD EPYC).", "def2-TZVPD single points in PySCF, in four functionals in SMD water, and in ωB97M-V also in C-PCM and a vacuum, 10 runs (37 atoms): 945 to 1,670 s each on 8 vCPUs (AMD EPYC, Intel Xeon).", "def2-TZVPD single points in PySCF, in four functionals in SMD water, and in ωB97M-V also in C-PCM and a vacuum, 5 runs (3 to 22 atoms): 18 to 389 s each on 4 vCPUs (AMD EPYC, Intel Xeon)."]}